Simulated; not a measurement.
{"formula": "CaLaPd2Cu2", "space_group": "P-3m1", "property": "electric field gradients and quadrupole couplings", "method": {"name": "r²SCAN", "program": "our DFT code", "known_error": "In our tests on 74 crystals, 83 quadrupole couplings of various elements lay typically 10% from the measured ones, and within 25% four times in five, though small ones can be far off."}, "notes": ["The gradients are for atoms at rest. Vzz is the tensor's principal value of largest size. A coupling is the size of eQVzz/h, for the isotope's tabulated quadrupole moment Q (Stone, IAEA, INDC(NDS)-0833, 2021).", "The gradient at Pd is what is left of large parts that cancel. In our repeats of gradients over 0.3 × 10²¹ V/m² that passed our other checks, our DFT code's and VASP's sizes differed by over a quarter at 3 of 36 sites of Pd and 12 of 55 of Pt."], "caution": "Some of these results are doubtful; see the notes after them.", "values": {"sites": {"Ca": {"Vzz_1e21_V_per_m2": -0.99, "asymmetry": 0.0, "isotope": "43Ca", "quadrupole_coupling_size_MHz": 0.975, "highest_NQR_line_MHz": 0.209}, "La": {"Vzz_1e21_V_per_m2": -4.02, "asymmetry": 0.0, "isotope": "139La", "quadrupole_coupling_size_MHz": 20.0, "highest_NQR_line_MHz": 4.3}, "Pd": {"Vzz_1e21_V_per_m2": 6.54, "asymmetry": 0.0, "isotope": "105Pd", "quadrupole_coupling_size_MHz": 104, "highest_NQR_line_MHz": 31.3}, "Cu": {"Vzz_1e21_V_per_m2": 5.12, "asymmetry": 0.0, "Vzz_axis": "along c", "isotope": "63Cu", "quadrupole_coupling_size_MHz": 27.2, "highest_NQR_line_MHz": 13.6}}}, "structure": {"cell": {"a": 4.326, "c": 7.721}, "sites": [["Ca", "1a", 0, 0, 0], ["La", "1b", 0, 0, 0.5], ["Pd", "2d", "1/3", "2/3", 0.2528], ["Cu", "2d", "1/3", "2/3", 0.7615]], "relaxed_in": "r²SCAN", "starting_structure": "a calculated one from the Alexandria database"}, "ground_state": {"method": "r²SCAN", "program": "our DFT code", "energy_above_hull_meV_per_atom": 51, "magnetic_order": "none"}, "notes_on_the_results": {"notes": ["By Löwdin's projections, Cu's d orbitals hold 9.77 electrons, and dxy + dx²−y² − (dxz + dyz)/2 − dz² is −0.02, with z along the axis of Vzz. These counts move charge from anions to cations, so they compare only between sites with like neighbours, and to about 0.03 electron. A positive imbalance makes Vzz more positive, but uneven p orbitals, which aren't counted, often outweigh it.", "At Ca, La and Pd, a coarser mesh of k-points may change the gradient by up to a quarter, or by 0.04 × 10²¹ V/m² where it is small."]}, "run_times": {"this_property": ["Our DFT code, r²SCAN single point with electric field gradients (6 atoms, 3,600 k-points): 21 s on 16 vCPUs (AMD EPYC).", "Our DFT code, r²SCAN single point with electric field gradients (6 atoms, 1,944 k-points): 32 s on 4 vCPUs (AMD EPYC).", "Our DFT code, r²SCAN single point (6 atoms, 972 k-points): 22 s on 4 vCPUs (AMD EPYC).", "Together these used 9.2 vCPU-minutes."]}}